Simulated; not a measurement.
{"formula": "Sc4BBr3Cl2", "space_group": "C2/m", "property": "band gap", "method": {"name": "HSE06, without phonons or spin–orbit coupling", "program": "dft", "known_error": "In our tests HSE06 closed several narrow gaps, of up to 0.3 eV, and an optical one of 0.75 eV. A zero can also be false where the real crystal has a lower symmetry."}, "notes": ["The calculation keeps the crystal's symmetry, so it could miss a gap that needs orbitals or charges to order, or atoms to pair."], "values": {"band_gap_eV": 0.0}, "structure": {"cell": {"a": 16.735, "b": 3.644, "c": 7.622, "beta": 102.42}, "sites": [["Sc", "4i", 0.14, 0, 0.074], ["Sc", "4i", 0.5007, 0, 0.2045], ["B", "2a", 0, 0, 0], ["Br", "2c", 0, 0, 0.5], ["Br", "4i", 0.3282, 0, 0.1721], ["Cl", "4i", 0.3401, 0, 0.6831]], "relaxed_in": "r²SCAN", "starting_structure": "a calculated one from the Open Quantum Materials Database"}, "ground_state": {"method": "r²SCAN", "program": "dft", "energy_above_hull_meV_per_atom": 0, "band_gap_eV": 0.0, "magnetic_order": "none"}, "run_times": {"this_property": ["HSE06 single point with band energies (10 atoms, 80 k-points, bands at 10 k-points): 30 s on 16 vCPUs (AMD EPYC)."]}}